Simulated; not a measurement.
{"formula": "BaGeN2", "space_group": "Cmce", "property": "elastic stiffness", "method": {"name": "r²SCAN, from the stresses under strains of about 1% with the atoms relaxed, at 0 K", "program": "dft", "known_error": "In our tests of r²SCAN on semiconductors and insulators without moments, the bulk modulus was typically 6% from the measured one (167 crystals), and the shear modulus 4%, mostly too high (57)."}, "notes": ["The constants are the independent ones, in Voigt's notation, with x along a and y in the plane of a and b.", "The first three moduli are a polycrystal's, as Hill's means of Reuss's and Voigt's bounds, and they give the sound speeds and the Debye temperature. The hydrostatic bulk modulus is a single crystal's, in the limit of zero pressure. The minimum conductivity is Cahill's estimate of what vibrations alone would carry in the same solid fully disordered, at high temperature, and isn't the crystal's.", "An elastically stable crystal can still have unstable vibrations.", "The remaining notes are on the crystal's structure and ground state.", "The gap in r²SCAN is typically 20 to 30% too narrow, by our tests."], "caution": "Some of these results are doubtful; see the notes after them.", "values": {"bulk_modulus_GPa": 96.1, "shear_modulus_GPa": 28.3, "young_modulus_GPa": 77.3, "poisson_ratio": 0.37, "elastically_stable": true, "elastic_constants_GPa": {"C11": 221, "C12": 46.1, "C13": 51.8, "C22": 125, "C23": 72.0, "C33": 204, "C44": 27.6, "C55": 37.7, "C66": 5.2}, "density_g_per_cm3": 5.96, "hydrostatic_bulk_modulus_GPa": 93.3, "bulk_modulus_bounds_GPa": [93.3, 98.8], "shear_modulus_bounds_GPa": [17.2, 39.4], "universal_anisotropy_index": 6.5, "bulk_over_shear_modulus": 3.4, "young_moduli_along_x_y_z_GPa": [200, 95.6, 159], "linear_compressibilities_along_x_y_z_per_TPa": [2.83, 5.72, 2.16], "longitudinal_sound_speed_km_per_s": 4.74, "transverse_sound_speed_km_per_s": 2.18, "mean_sound_speed_km_per_s": 2.46, "debye_temperature_K": 287, "minimum_lattice_thermal_conductivity_W_per_m_K": 0.78}, "structure": {"cell": {"a": 5.807, "b": 11.868, "c": 7.701}, "sites": [["Ba", "8f", 0, 0.1715, 0.0714], ["Ge", "8f", 0, 0.0554, 0.6453], ["N", "8e", 0.25, 0.3775, 0.25], ["N", "8f", 0, 0.1004, 0.4066]], "relaxed_in": "r²SCAN", "starting_structure": "a calculated one from the Open Quantum Materials Database"}, "ground_state": {"method": "r²SCAN", "program": "dft", "energy_above_hull_meV_per_atom": 0, "magnetic_order": "none"}, "notes_on_the_results": {"notes": ["The crystal is so anisotropic that its polycrystal's shear modulus, and what follows from that, is only a rough guide."]}, "run_times": {"this_property": ["r²SCAN relaxation in a fixed cell for the elastic constants, 7 runs (16 atoms, 72 k-points): from 8 s (2 steps) to 17 s (5 steps) on 16 vCPUs (AMD EPYC), summing to 89 s."]}}